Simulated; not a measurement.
{"formula": "Ag3CrF7", "space_group": "Cm", "property": "plasma frequency and Fermi velocity", "method": {"name": "r²SCAN+U (U = 1 eV on Cr)", "program": "The DFT code and BoltzTraP2 26.3.1", "known_error": "In our tests on 28 metals, its plasma frequencies missed the measured ones by 13% in the median and were mostly too high, most of all in the magnets Fe and FeSn, at 1.7 and 2.6 times the measured."}, "notes": ["BoltzTraP2 interpolated the bands from 999 irreducible k-points. The sums over the Fermi surface are at 300 K, without spin–orbit coupling. The plasma frequency is Drude's, unscreened. All electrons are taken to have one mean free path λ, which isn't calculated. Correlations that make electrons heavier are left out.", "These figures depend on the U, and this method can leave a real Mott insulator metallic.", "These are the figures of the magnetic order that is given, and can change much with that order.", "The remaining notes are on the crystal's structure and ground state.", "r²SCAN+U can choose the wrong magnetic order, or give one to a crystal that really has none."], "caution": "Some of these results are doubtful; see the notes after them.", "values": {"plasma_frequency_eV": 0.23, "rms_fermi_velocity_1e5_m_per_s": 0.57, "resistivity_times_mean_free_path_1e-16_ohm_m2": 611, "lowest_plasma_frequency_eV": 0.19, "highest_plasma_frequency_eV": 0.27, "resistivity_times_mean_free_path_along_best_axis_1e-16_ohm_m2": 435, "resistivity_times_mean_free_path_along_worst_axis_1e-16_ohm_m2": 816, "spin_polarisation_of_current_percent": 100}, "structure": {"cell": {"a": 7.999, "b": 7.411, "c": 5.927, "beta": 122.21}, "sites": [["Ag", "2a", 0, 0, 0], ["Ag", "4b", 0.0055, 0.2529, 0.5635], ["Cr", "2a", 0.5021, 0, 0.0587], ["F", "2a", 0.3536, 0, 0.2243], ["F", "2a", 0.6246, 0, 0.851], ["F", "2a", 0.993, 0, 0.3921], ["F", "4b", 0.1607, 0.3139, 0.2939], ["F", "4b", 0.343, 0.1926, 0.8268]], "relaxed_in": "r²SCAN+U (U = 1 eV on Cr)", "starting_structure": "a calculated one from the Alexandria database"}, "ground_state": {"method": "r²SCAN+U", "program": "dft", "energy_above_hull_meV_per_atom": 29, "magnetic_order": "ferrimagnetic"}, "notes_on_the_results": {"notes": ["The plasma frequency is 0.27 eV along b, 0.21 at 17° from the normal to the bc plane and 0.19 at 17° from c, with a root mean square of 0.23.", "The resistivity times λ is 435 × 10⁻¹⁶ Ω m² along b, 722 at 13° from the normal to the ab plane and 816 at 13° from a, with a harmonic mean of 611.", "The mean plasma frequency is 0.23 eV for the majority spin and 0.00 eV for the minority spin, which add in squares. In these sums the two spins have 0.08 and 0.00 states per eV and atom. With one relaxation time, the current's spin polarisation is 100%, in favour of the majority spin.", "A plasma frequency under 0.2 eV may be mostly the k-mesh's noise.", "The remaining notes are on the crystal's structure and ground state.", "Another structure of this formula, one built by analogy with a form of Ag₂NiCrF₇, in space group Cmmm, lies 29 meV per atom below the crystal.", "The ground state's Fermi level lies about 0.2 eV below a gap of about 1.9 eV, with 1 hole between them for every 11 atoms.", "The crystal comes out as a metal with its U, which suits insulators: a U favours moments, and an order of charges or orbitals that would open a gap can be missed."]}, "run_times": {"this_property": ["r²SCAN+U single point with band energies, 6 runs (11 atoms, 640 k-points, spin-polarised): from 44 s (bands at 140 k-points) to 78 s (bands at 320 k-points) on 16 vCPUs (AMD EPYC), summing to 6.3 min.", "BoltzTraP2, band interpolation and Boltzmann transport, 3 runs (11 atoms, 4 bands): from 3 s (140 irreducible k-points) to 8 s (999 irreducible k-points) on 4 vCPUs (AMD EPYC), summing to 15 s.", "Together these used 1.7 vCPU-hours."]}}